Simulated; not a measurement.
{"formula": "LiGaO2", "space_group": "R-3m", "property": "band gap", "method": {"name": "HSE06, without phonons or spin–orbit coupling, but for the values that name the coupling", "program": "dft", "known_error": "In our tests on crystals other than halides to which it gave 4 to 6 eV, HSE06 missed 14 measured band gaps by 0.4 eV on average, nearly always too narrow, and 28 edges of absorption by as much, either way."}, "notes": ["HSE06's band edges were sought on its k-mesh, at points where the ground state's bands lie at or near their edges, and where its own levels pointed to a narrower gap. So a place that symmetry doesn't fix is usually taken from those bands, and is only rough.", "Coordinates of k are in the reciprocal axes of the conventional cell.", "The remaining notes are on the crystal's structure and ground state.", "The measured crystal that matches it was made under high pressure, and may be only metastable at normal pressure.", "A real form can lie above another if it is made at high pressure or temperature. DFT can also misrank two forms, as r²SCAN puts rutile above anatase, and hcp Co above bcc."], "values": {"band_gap_eV": 5.92, "gap_type": "indirect", "valence_top_at": "near k = (0, 0.16, 1.19)", "conduction_bottom_at": "Γ", "least_direct_gap_eV": 6.12, "least_direct_gap_at": "Γ", "band_gap_with_spin_orbit_eV": 5.92}, "measured": ["Measured on LiGaO2 (Pna21): band gap 5.2 eV.", "Measured on LiGaO2 (Pna21): band gap 5.6 eV (powder, optical band gap).", "Measured on LiGaO2 (orthorhombic, Pna21): band gap 5.6 eV."], "structure": {"cell": {"a": 2.908, "c": 14.408}, "sites": [["Li", "3a", 0, 0, 0], ["Ga", "3b", 0, 0, 0.5], ["O", "6c", 0, 0, 0.2415]], "relaxed_in": "r²SCAN", "starting_structure": "a measured one from the Crystallography Open Database"}, "ground_state": {"method": "r²SCAN", "program": "dft", "energy_above_hull_meV_per_atom": 38, "band_gap_eV": 4.88, "magnetic_order": "none"}, "notes_on_the_results": {"notes": ["Spin–orbit coupling doesn't change the gap in r²SCAN on this structure, and so is taken not to change HSE06's.", "The remaining notes are on the crystal's structure and ground state.", "The crystal lies 38 meV per atom above another structure of this formula, a measured one (COD 1526802) in space group Pna2_1."]}, "run_times": {"this_property": ["HSE06 single point with band energies (4 atoms, 196 k-points, bands at 4 k-points): 5 s on 16 vCPUs (Intel Xeon).", "r²SCAN+SOC single point with band energies (4 atoms, 256 k-points, with a search for the band edges over many further k-points): 6 s on 4 vCPUs (AMD EPYC).", "Together these used 1.7 vCPU-minutes.", "Of these, the runs added for a study of the band edges with spin–orbit coupling (methods run: r²SCAN+SOC) used 24 vCPU-seconds.", "A calculation may also rest on runs that weren't added for it."]}}